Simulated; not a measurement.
{"formula": "LiMn3Se2S4", "space_group": "P-3m1", "property": "plasma frequency and Fermi velocity", "method": {"name": "r²SCAN+rVV10", "program": "The DFT code and BoltzTraP2 26.3.1", "known_error": "In our tests on 28 metals, its plasma frequencies missed the measured ones by 13% in the median and were mostly too high, most of all in the magnets Fe and FeSn, at 1.7 and 2.6 times the measured."}, "notes": ["BoltzTraP2 interpolated the bands from 338 irreducible k-points. The sums over the Fermi surface are at 300 K, without spin–orbit coupling. The plasma frequency is Drude's, unscreened. All electrons are taken to have one mean free path λ, which isn't calculated. Correlations that make electrons heavier are left out.", "These are the figures of the magnetic order that is given, and can change much with that order.", "The remaining notes are on the crystal's structure and ground state.", "Without a U, r²SCAN+rVV10 can turn an insulating sulfide or selenide with moments into a metal, as r²SCAN did GaV₄S₈ in our tests, though most such metals had no gap in HSE06 either.", "r²SCAN+rVV10 can give a metal moments that are too large, or that the real one lacks, and can choose the wrong order."], "caution": "The crystal's structure or ground state is in some doubt; see the notes after the results.", "structure": {"cell": {"a": 3.468, "c": 17.283}, "sites": [["Li", "1a", 0, 0, 0], ["Mn", "1b", 0, 0, 0.5], ["Mn", "2c", 0, 0, 0.1745], ["Se", "2d", "1/3", "2/3", 0.4166], ["S", "2d", "1/3", "2/3", 0.0934], ["S", "2d", "1/3", "2/3", 0.752]], "relaxed_in": "r²SCAN+rVV10", "starting_structure": "a calculated one from the Open Quantum Materials Database"}, "values": {"plasma_frequency_eV": 2.31, "rms_fermi_velocity_1e5_m_per_s": 3.32, "resistivity_times_mean_free_path_1e-16_ohm_m2": 33.0, "lowest_plasma_frequency_eV": 1.71, "highest_plasma_frequency_eV": 2.56, "resistivity_times_mean_free_path_along_best_axis_1e-16_ohm_m2": 27.3, "resistivity_times_mean_free_path_along_worst_axis_1e-16_ohm_m2": 56.5, "spin_polarisation_of_current_percent": 90}, "ground_state": {"method": "r²SCAN+rVV10", "program": "dft", "energy_above_hull_meV_per_atom": 28, "magnetic_order": "ferromagnetic"}, "notes_on_the_results": {"notes": ["The plasma frequency is 2.56 eV in the ab plane and 1.71 along c, with a root mean square of 2.31.", "The resistivity times λ is 27.3 × 10⁻¹⁶ Ω m² in the ab plane and 56.5 along c, with a harmonic mean of 33.0.", "The mean plasma frequency is 2.25 eV for the majority spin and 0.50 eV for the minority spin, which add in squares. In these sums the two spins have 0.32 and 0.01 states per eV and atom, with root-mean-square velocities of 3.28 and 4.47 × 10⁵ m/s. With one relaxation time, the current's spin polarisation is 90%, in favour of the majority spin.", "The remaining notes are on the crystal's structure and ground state.", "The crystal's relaxation moved far from the starting structure."]}, "run_times": {"this_property": ["r²SCAN+rVV10 single point with band energies, 5 runs (10 atoms, 784 k-points, spin-polarised): from 16 s (bands at 48 k-points) to 42 s (bands at 320 k-points) on 16 vCPUs, summing to 2.0 min.", "BoltzTraP2, band interpolation and Boltzmann transport, 3 runs (10 atoms, 10 bands): from 4 s (48 irreducible k-points) to 5 s (338 irreducible k-points) on 4 vCPUs (AMD EPYC), summing to 13 s.", "Together these used 33 vCPU-minutes."]}}